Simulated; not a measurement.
{"material": "amorphous Ge₄₅Se₅₅", "family": "infrared chalcogenide glasses", "design": {"base": "Se", "second": "Ge", "second_percent": 45, "third": null, "third_percent": 0, "fourth": null, "fourth_percent": 0}, "nominal_atomic_percent": {"Ge": 45.0, "Se": 55.0}, "method": "One cell of this glass, which learned potentials quenched from the melt and DFT then relaxed. One cell's values scatter about the glass's. The melts were cooled under a load, which was chosen to bring six trial glasses near their measured densities. So fast a quench leaves more disorder than a real glass has, and the composition may really crystallise or unmix. VASP then calculated the cells in r²SCAN+rVV10 at one k-point, without spin. A cell counts as relaxed if no force is over 0.15 eV/Å. A learned potential proposes how the ions follow a strain or a field, and directions in which it slides are pinned. That can leave one cell's modulus a fifth too high. The moduli are Voigt's averages, an upper bound. Neighbours are counted within 0.4 Å of the sum of their covalent radii but not across four-membered rings, and their means are over the atoms. The mean bond length averages each kind of bond's median. The formation energy is from the elements' crystals and molecules, whose runs had their own cutoff and k-meshes, with no correction. The electrons' responses are plain r²SCAN's. The spectrum is of independent electrons on a finer mesh, with the empty bands raised by HSE06's shift. Tauc's line is fitted where α is 100,000 to 400,000 per cm. The index is at 1550 nm, from that spectrum alone. The index leaves out the defects' absorption, below the Tauc gap or under 0.25 eV in r²SCAN. A nearly gapless cell's index can be a fifth from the others'.", "check_against_measurements": {"summary": "Against measurements on chalcogenide films and glasses, this method's mean error, and its root-mean-square error in a change, were: density 3% low and 4% (32 cases, and 1 with no value); Young's modulus 14% low and 20% (32 cases); index 7% high and 11% (18 cases); dielectric constant κ 4% high and 24% (8 cases, and 2 with no value); Tauc gap 22% low and 29% (27 cases). Over amorphous materials of all sorts, they were 1% high and 2% for 50 bond lengths, and 1% high and 13% for 53 coordination numbers. Between like materials the Tauc gap did no better than predicting no change. There were too few cases to judge dielectric constant κ. No formation energy or thermal conductivity was compared.", "properties": {"density": {"bar": "met", "least_change_taken_as_resolved": "10%"}, "Young's modulus": {"bar": "missed, with an error in a change of 20%, against a bar of 13% and 44% for predicting no change", "least_change_taken_as_resolved": "22%"}, "refractive index": {"bar": "missed, with an error in a change of 11%, against a bar of 3.5% and 22% for predicting no change", "least_change_taken_as_resolved": "13%"}, "mean bond length": {"bar": "missed, with an error in a change of 2.7% among films, against a bar of 2% and 22% for predicting no change", "least_change_taken_as_resolved": "4%"}, "mean coordination number": {"bar": "missed, with an error in a change of 13% (15% among films), against a bar of 10% and 69% for predicting no change", "least_change_taken_as_resolved": "17%"}}, "failed": {"Tauc gap, between like materials": "an error in a change of 29%, against a bar of 9% and 24% for predicting no change"}}, "atoms_in_the_cell": {"Ge": 45, "Se": 55}, "density_g_per_cm3": 4.66, "youngs_modulus_gpa": 27.874, "mean_coordination": 2.92, "mean_bond_length_angstrom": 2.477, "formation_energy_ev_per_atom": -0.153, "static_dielectric_constant": 22.332, "refractive_index": 3.182, "tauc_gap_ev": 1.218, "bulk_modulus_gpa": 21.892, "shear_modulus_gpa": 10.822, "electronic_dielectric_constant": 12.329, "hse06_gap_between_levels_at_gamma_ev": 0.746, "failures": [], "structure_from_the_learned_potential": {"cubic_cell_side_angstrom": 13.895, "positions_angstrom": {"Ge": [[11.143, 5.011, 9.644], [0.862, 5.859, 2.341], [1.064, 12.126, 1.599], [10.59, 8.235, 5.809], [4.487, 7.278, 6.509], [2.038, 8.694, 4.327], [7.88, 4.364, 8.08], [0.155, 2.873, 13.854], [6.463, 7.887, 4.083], [7.202, 0.435, 8.488], [13.19, 7.434, 12.136], [0.659, 5.688, 5.573], [12.876, 12.522, 13.697], [0.785, 4.62, 9.958], [2.296, 1.923, 3.281], [7.866, 2.06, 1.754], [13.782, 11.727, 3.743], [0.944, 13.468, 6.573], [9.993, 0.292, 13.336], [6.05, 10.486, 9.381], [0.649, 2.856, 6.649], [13.438, 2.177, 3.521], [7.93, 6.534, 11.113], [9.48, 0.128, 9.743], [10.121, 4.831, 3.252], [10.374, 12.572, 3.195], [13.373, 2.744, 11.358], [2.954, 13.541, 2.365], [3.859, 7.503, 10.095], [6.732, 8.756, 11.223], [10.418, 10.816, 8.501], [12.6, 9.505, 8.777], [8.839, 8.691, 4.103], [11.566, 4.258, 6.26], [5.541, 4.405, 2.032], [8.403, 3.351, 12.512], [5.141, 0.047, 9.915], [5.918, 0.48, 4.434], [3.161, 0.958, 13.02], [8.385, 11.477, 6.255], [1.182, 8.696, 0.393], [2.636, 11.623, 10.506], [13.23, 10.794, 11.784], [7.834, 8.011, 0.622], [1.729, 1.371, 9.747]], "Se": [[8.729, 6.092, 13.344], [5.404, 6.497, 8.556], [8.118, 0.677, 11.913], [2.109, 7.404, 6.755], [12.763, 8.511, 0.51], [13.034, 13.816, 4.774], [0.919, 10.518, 5.53], [4.403, 1.928, 11.211], [4.676, 2.572, 3.526], [13.556, 1.092, 8.165], [2.318, 4.895, 3.894], [5.269, 11.989, 11.309], [13.647, 7.415, 3.766], [1.375, 13.637, 12.086], [11.596, 9.13, 11.125], [2.535, 2.982, 0.289], [7.713, 3.793, 3.39], [2.503, 1.415, 5.769], [13.094, 6.018, 8.757], [10.085, 2.174, 0.925], [7.916, 9.809, 13.014], [9.063, 11.635, 10.27], [13.693, 11.643, 9.577], [10.896, 2.714, 4.422], [4.778, 7.867, 12.251], [6.969, 4.379, 10.558], [9.658, 5.85, 5.592], [8.702, 9.33, 7.362], [5.699, 5.826, 5.054], [7.41, 13.81, 2.45], [3.633, 9.593, 8.938], [2.435, 10.097, 1.761], [9.72, 8.111, 2.012], [5.128, 9.339, 5.472], [2.291, 6.047, 11.114], [11.762, 10.55, 3.362], [11.856, 0.228, 11.928], [5.751, 7.925, 1.791], [13.019, 4.555, 1.413], [13.266, 1.03, 1.322], [6.336, 2.839, 0.1], [4.262, 12.548, 4.047], [11.47, 4.294, 11.838], [6.608, 2.381, 7.281], [10.304, 12.125, 0.614], [10.247, 3.229, 8.308], [3.143, 13.353, 8.616], [2.281, 6.61, 0.623], [6.421, 12.59, 6.913], [2.282, 3.743, 8.285], [10.36, 12.6, 6.819], [9.689, 6.866, 9.503], [8.19, 11.053, 3.894], [4.519, 13.609, 0.546], [1.306, 9.296, 11.955]]}}, "structure_relaxed_by_dft": {"cubic_cell_side_angstrom": 13.946, "positions_angstrom": {"Ge": [[11.109, 5.095, 9.728], [0.807, 5.881, 2.42], [1.159, 12.183, 1.392], [10.821, 8.411, 5.788], [4.513, 7.39, 6.564], [2.106, 8.665, 4.133], [7.908, 4.358, 8.078], [13.938, 2.748, 0.099], [6.601, 7.902, 4.158], [7.174, 0.398, 8.522], [13.233, 7.446, 12.13], [0.742, 5.715, 5.847], [12.866, 12.706, 13.824], [0.676, 4.501, 9.549], [2.374, 1.807, 3.323], [7.884, 2.223, 1.766], [13.906, 11.792, 3.579], [0.743, 13.211, 6.727], [9.94, 0.415, 13.41], [6.135, 10.463, 9.464], [0.589, 2.486, 6.417], [13.43, 2.037, 3.814], [7.926, 6.578, 11.178], [9.425, 0.165, 9.812], [10.305, 4.841, 3.345], [10.427, 12.658, 3.212], [13.156, 2.572, 11.549], [3.052, 13.561, 2.254], [3.747, 7.495, 10.145], [6.634, 8.725, 11.358], [10.514, 10.96, 8.569], [12.695, 9.6, 8.815], [8.961, 8.745, 4.126], [11.86, 4.253, 6.457], [5.587, 4.526, 2.451], [8.376, 3.416, 12.573], [5.139, 0.011, 9.938], [5.979, 0.352, 4.334], [3.162, 1.113, 12.972], [8.395, 11.539, 6.291], [1.209, 8.685, 0.37], [2.719, 11.544, 10.632], [13.28, 10.823, 11.936], [7.909, 7.986, 0.662], [1.831, 1.338, 9.73]], "Se": [[8.858, 6.145, 13.369], [5.386, 6.602, 8.616], [8.033, 0.704, 12.026], [2.14, 7.627, 6.708], [12.818, 8.638, 0.43], [12.98, 13.71, 4.857], [1.07, 10.603, 5.321], [4.538, 1.976, 11.201], [4.689, 2.507, 3.782], [13.632, 1.098, 8.277], [2.203, 4.826, 4.007], [5.378, 12.029, 11.35], [13.735, 7.608, 3.671], [1.316, 0.032, 11.94], [11.644, 9.19, 11.132], [2.409, 3.0, 0.314], [7.855, 3.776, 3.578], [2.433, 0.953, 5.776], [12.952, 6.173, 8.689], [10.099, 2.366, 0.871], [7.821, 9.812, 13.132], [9.177, 11.707, 10.405], [13.85, 11.665, 9.687], [11.051, 2.688, 4.569], [4.685, 7.718, 12.314], [6.994, 4.427, 10.578], [10.052, 5.93, 5.692], [8.858, 9.415, 7.383], [5.807, 5.88, 5.204], [7.476, 0.018, 2.315], [3.631, 9.678, 9.039], [2.522, 10.12, 1.65], [9.828, 8.113, 2.042], [5.283, 9.397, 5.499], [2.155, 5.899, 10.867], [11.839, 10.63, 3.292], [11.808, 0.339, 11.942], [5.857, 7.836, 1.872], [13.018, 4.569, 1.445], [13.212, 0.898, 1.516], [6.308, 3.145, 0.236], [4.433, 12.446, 3.807], [11.433, 4.392, 11.941], [6.678, 2.362, 7.29], [10.293, 12.277, 0.598], [10.302, 3.266, 8.403], [3.116, 13.254, 8.704], [2.268, 6.581, 0.682], [6.37, 12.541, 7.001], [2.054, 4.125, 7.514], [10.289, 12.794, 6.914], [9.635, 6.941, 9.552], [8.249, 11.113, 3.905], [4.512, 13.699, 0.36], [1.302, 9.204, 11.956]]}}, "run_times": ["melt and quench on a learned NEP in LAMMPS, and an anneal on PET-MAD-S 1.6, 6 runs (100 atoms): 1,079 to 1,331 s each on 4 vCPUs (AMD EPYC).", "r²SCAN+rVV10 relaxation in VASP, 6 runs (100 atoms): 503 to 669 s each on 16 vCPUs (AMD EPYC, Intel Xeon).", "r²SCAN response to a field in VASP, 4 runs (100 atoms): 1,358 to 2,165 s each on 16 vCPUs (AMD EPYC, Intel Xeon).", "r²SCAN+rVV10 force constants in VASP, 4 runs (100 atoms): 426 to 824 s each on 16 vCPUs (AMD EPYC, Intel Xeon).", "r²SCAN+rVV10 elastic constants in VASP, 6 runs (100 atoms): 595 to 1,109 s each on 16 vCPUs (AMD EPYC).", "HSE06 levels in VASP, 4 runs (100 atoms): 145 to 193 s each on 16 vCPUs (AMD EPYC).", "r²SCAN optical spectrum in VASP, 4 runs (100 atoms): 332 to 570 s each on 16 vCPUs (AMD EPYC)."]}